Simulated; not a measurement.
{"formula": "Sr3Mg4Pt4", "space_group": "Immm", "property": "electric field gradients and quadrupole couplings", "method": {"name": "r²SCAN", "program": "dft", "known_error": "These runs use's own PAW data, which differ from the ground state's."}, "notes": ["The gradients are for atoms at rest. Vzz is the tensor's principal value of largest size. A coupling is the size of eQVzz/h, for the isotope's tabulated quadrupole moment Q (Stone, IAEA, INDC(NDS)-0833, 2021). A site's number counts its element's sites in the structure's order.", "Spin–orbit coupling is left out, which can move the gradients at and beside Pt. In our tests it moved some heavy elements' by next to nothing, and Bi's in Bi₂Se₃ by over half."], "caution": "Some of these results are doubtful; see the notes after them.", "values": {"sites": {"Sr1": {"Vzz_1e21_V_per_m2": null}, "Sr2": {"Vzz_1e21_V_per_m2": -6.5, "asymmetry": 0.84, "isotope": "87Sr", "quadrupole_coupling_size_MHz": 48.0, "highest_NQR_line_MHz": 7.51}, "Mg": {"Vzz_1e21_V_per_m2": -0.33, "asymmetry": 0.43, "isotope": "25Mg", "quadrupole_coupling_size_MHz": 1.59, "highest_NQR_line_MHz": 0.461}, "Pt1": {"Vzz_1e21_V_per_m2": 18.4, "asymmetry": 0.91, "Vzz_axis": "along a"}, "Pt2": {"Vzz_1e21_V_per_m2": 13.6, "asymmetry": 0.65, "Vzz_axis": "along c"}}}, "structure": {"cell": {"a": 4.39, "b": 7.779, "c": 14.699}, "sites": [["Sr", "2a", 0, 0, 0], ["Sr", "4j", 0.5, 0, 0.3816], ["Mg", "8l", 0, 0.3061, 0.3254], ["Pt", "4h", 0, 0.1802, 0.5], ["Pt", "4i", 0, 0, 0.2223]], "relaxed_in": "r²SCAN", "starting_structure": "a calculated one from the Alexandria database"}, "ground_state": {"method": "r²SCAN", "program": "dft", "energy_above_hull_meV_per_atom": 35, "magnetic_order": "none"}, "notes_on_the_results": {"notes": ["In 10²¹ V/m², Vzz comes out as −0.46 (asymmetry 0.03) at Sr1. That isn't given as a value, since it changes much with the k-points.", "By Löwdin's projections in the DFT code, Pt1's d orbitals hold 9.32 electrons, and dxy + dx²−y² − (dxz + dyz)/2 − dz² is −0.02, with z along the axis of Vzz; Pt2's d orbitals hold 9.43 electrons, and dxy + dx²−y² − (dxz + dyz)/2 − dz² is −0.01, with z along the axis of Vzz. These counts move charge from anions to cations, so they compare only between sites with like neighbours, and to about 0.03 electron. A positive imbalance makes Vzz more positive, but uneven p orbitals, which aren't counted, often outweigh it.", "The gradient at Pt1 and Pt2 is what is left of large parts that cancel.", "At Sr2 and Mg, a coarser mesh of k-points may change the gradient by up to a quarter, or by 0.04 × 10²¹ V/m² where it is small.", "We haven't compared a gradient at Pt1 and Pt2 with measurement, so the known error doesn't cover it.", "Where the asymmetry is near 1, Vzz's sign and axis say little."]}, "run_times": {"this_property": ["r²SCAN single point with electric field gradients (11 atoms, 960 k-points): 2.7 min on 4 vCPUs (Intel Xeon).", "r²SCAN single point with electric field gradients on a coarser k-mesh as a check (11 atoms, 384 k-points): 61 s on 4 vCPUs (Intel Xeon).", "r²SCAN single point (11 atoms, 384 k-points): 36 s on 4 vCPUs (AMD EPYC).", "Together these used 17 vCPU-minutes."]}}